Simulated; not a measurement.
{"formula": "Sc12ZnAl3", "space_group": "P4/mmm", "property": "electric field gradients and quadrupole couplings", "method": {"name": "r²SCAN", "program": "dft", "known_error": "In our tests on 74 crystals, none a known magnet or with a U, 83 quadrupole couplings lay typically 10% from the measured ones, but small ones can be far off, and in four salts with nearly degenerate d orbitals Fe's Mössbauer splittings were mostly 1.6 to 3 times too large."}, "notes": ["The gradients are for atoms at rest. Vzz is the tensor's principal value of largest size. A coupling is the size of eQVzz/h, for the isotope's tabulated quadrupole moment Q (Stone, IAEA, INDC(NDS)-0833, 2021). A site's number counts its element's sites in the structure's order.", "The gradients are those of the magnetic state, whose order, uneven filling of the orbitals or slight distortion can give a site a gradient or an asymmetry that the structure's symmetry forbids. Where it makes a site's atoms differ, the largest is given. An NQR line leaves out the hyperfine field of that order, which would split it.", "The remaining notes are on the crystal's structure and ground state.", "r²SCAN can give a metal moments that are too large, or that the real one lacks, and can choose the wrong order."], "caution": "Some of these results are doubtful; see the notes after them.", "structure": {"cell": {"a": 4.431, "c": 17.7}, "sites": [["Sc", "1a", 0, 0, 0], ["Sc", "1b", 0, 0, 0.5], ["Sc", "2g", 0, 0, 0.2481], ["Sc", "4i", 0, 0.5, 0.1236], ["Sc", "4i", 0, 0.5, 0.3745], ["Zn", "1c", 0.5, 0.5, 0], ["Al", "1d", 0.5, 0.5, 0.5], ["Al", "2h", 0.5, 0.5, 0.2481]], "relaxed_in": "r²SCAN", "starting_structure": "a calculated one from the Alexandria database"}, "values": {"sites": {"Sc1": {"Vzz_1e21_V_per_m2": 0.76, "asymmetry": 0.0, "isotope": "45Sc", "quadrupole_coupling_size_MHz": 4.04, "highest_NQR_line_MHz": 0.866}, "Sc2": {"Vzz_1e21_V_per_m2": -0.79, "asymmetry": 0.0, "isotope": "45Sc", "quadrupole_coupling_size_MHz": 4.18, "highest_NQR_line_MHz": 0.895}, "Sc3": {"Vzz_1e21_V_per_m2": -0.63, "asymmetry": 0.0, "isotope": "45Sc", "quadrupole_coupling_size_MHz": 3.35, "highest_NQR_line_MHz": 0.718}, "Sc4": {"Vzz_1e21_V_per_m2": 0.2, "asymmetry": 0.72, "isotope": "45Sc", "quadrupole_coupling_size_MHz": 1.07, "highest_NQR_line_MHz": 0.217}, "Sc5": {"Vzz_1e21_V_per_m2": -0.71, "asymmetry": 0.3, "isotope": "45Sc", "quadrupole_coupling_size_MHz": 3.75, "highest_NQR_line_MHz": 0.797}, "Zn": {"Vzz_1e21_V_per_m2": 0.27, "asymmetry": 0.0, "isotope": "67Zn", "quadrupole_coupling_size_MHz": 0.794, "highest_NQR_line_MHz": 0.238}, "Al1": {"Vzz_1e21_V_per_m2": 0.0}, "Al2": {"Vzz_1e21_V_per_m2": -0.03}}}, "ground_state": {"method": "r²SCAN", "program": "dft", "energy_above_hull_meV_per_atom": 55, "magnetic_order": "ferromagnetic", "kind_of_order_is_decided_in_this_method": false}, "notes_on_the_results": {"notes": ["By Löwdin's projections, Al2's p orbital along the axis of Vzz holds 1.00 electrons, and the two across it 0.98 each on average. These counts move charge from anions to cations, so they compare only between sites with like neighbours, and to about 0.03 electron. In our tests an imbalance of under 0.2 electron followed the gradient poorly.", "At Al1, Vzz is under 0.005 in size, and is counted as zero.", "At Sc1, Sc2, Sc3, Sc4, Sc5 and Zn, a coarser mesh of k-points may change the gradient by up to a quarter, or by 0.04 × 10²¹ V/m² where it is small.", "At Al2 the asymmetry comes out as 0.00, with Vzz along c, and 27Al's coupling and highest NQR line as 0.119 and 0.036 MHz. Only Vzz is given as a value, and it shows only that the gradient is near zero, since in a metal so small a one may be mostly the k-mesh's noise.", "The remaining notes are on the crystal's structure and ground state.", "The magnetic order is undecided, since the lowest states are too close to rank with confidence."]}, "run_times": {"this_property": ["r²SCAN single point with electric field gradients, 2 runs (16 atoms, spin-polarised): 31 s (256 k-points) and 43 s (588 k-points) on 16 vCPUs (AMD EPYC).", "r²SCAN single point (16 atoms, 768 k-points, spin-polarised): 1.8 min on 16 vCPUs (AMD EPYC).", "Together these used 49 vCPU-minutes."]}}